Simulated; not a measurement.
{"formula": "Mn12O5F19", "space_group": "P1", "property": "band gap", "method": {"name": "HSE06, without phonons or spin–orbit coupling", "program": "dft", "known_error": "In our tests HSE06 and r²SCAN disagreed on which magnets are half-metals, as on Co₂MnSi and Co₂FeSi, and we have no test of one spin's gap against measurement."}, "notes": ["HSE06 exaggerates a metal's splitting of the spins, and can make a half-metal of one that really has no such gap, or no moments.", "The calculation keeps the crystal's symmetry, so it could miss a gap that needs orbitals or charges to order, or atoms to pair.", "The remaining notes are on the crystal's structure and ground state.", "r²SCAN+U can choose the wrong magnetic order, or give one to a crystal that really has none."], "caution": "The crystal's structure or ground state is in some doubt; see the notes after the results.", "values": {"band_gap_eV": 0.0, "gap_of_one_spin_eV": 6.17, "sizes_of_the_largest_moments_within_atomic_spheres_μB": {"Mn": 4.22, "O": 0.11}}, "structure": {"cell": {"a": 4.855, "b": 5.759, "c": 15.579, "alpha": 93.06, "beta": 89.6, "gamma": 93.36}, "sites": [["Mn", "1a", 0, 0, 0], ["Mn", "1a", -0.0108, 1.0069, 0.3364], ["Mn", "1a", 0.0137, 0.3278, 0.1634], ["Mn", "1a", 0.4792, 0.4653, 0.9963], ["Mn", "1a", 0.4673, 0.8138, 0.1606], ["Mn", "1a", 0.476, 0.5225, 0.3232], ["Mn", "1a", 0.5165, 0.4706, 0.659], ["Mn", "1a", 0.5189, 0.8032, 0.4989], ["Mn", "1a", 0.5139, 0.811, 0.826], ["Mn", "1a", 0.9212, 0.4056, 0.4946], ["Mn", "1a", 0.9872, 0.9539, 0.6586], ["Mn", "1a", 0.9886, 0.2771, 0.8217], ["O", "1a", 0.2062, 0.2666, 0.0595], ["O", "1a", 0.2697, 0.5405, 0.221], ["O", "1a", 0.6958, 0.5958, 0.4232], ["O", "1a", 0.7515, 0.7309, 0.5922], ["O", "1a", 0.7877, 0.0067, 0.7617], ["F", "1a", 0.2593, -0.0147, 0.5635], ["F", "1a", 0.2386, 0.2217, 0.7126], ["F", "1a", 0.2333, 0.0355, 0.8859], ["F", "1a", 0.2146, 0.3154, 0.3828], ["F", "1a", 0.2125, 0.0432, 0.224], ["F", "1a", 0.2862, 0.4991, 0.5481], ["F", "1a", 0.2606, 0.5235, 0.8789], ["F", "1a", 0.2599, 0.7632, 0.0445], ["F", "1a", 0.2661, 0.7294, 0.7175], ["F", "1a", 0.2621, 0.8066, 0.3997], ["F", "1a", 0.7016, 0.7851, 0.2728], ["F", "1a", 0.7286, 0.7531, 0.9429], ["F", "1a", 0.7293, 0.5139, 0.7766], ["F", "1a", 0.7309, 0.5543, 0.1041], ["F", "1a", 0.7427, 0.0874, 0.441], ["F", "1a", 0.757, 0.2394, 0.9356], ["F", "1a", 0.7926, 0.2409, 0.605], ["F", "1a", 0.7557, 0.0601, 0.1131], ["F", "1a", 0.7739, 0.2977, 0.2679]], "relaxed_in": "r²SCAN+U (U = 1.7 eV on Mn)", "starting_structure": "a calculated one from the Materials Project"}, "ground_state": {"method": "r²SCAN+U", "program": "dft", "energy_above_hull_meV_per_atom": 56, "band_gap_eV": 0.0, "magnetic_order": "ferromagnetic", "kind_of_order_is_decided_in_this_method": false}, "notes_on_the_results": {"notes": ["It is a half-metal in HSE06: the minority spin has a gap of 6.17 eV, with the Fermi level about 2.9 eV above the gap's lower edge.", "In r²SCAN+U it is a half-metal too.", "The remaining notes are on the crystal's structure and ground state.", "The magnetic order is undecided, since the lowest states are too close to rank with confidence.", "The ground state's Fermi level lies about 1.4 eV below a gap of about 1.5 eV, with 5 holes between them for every 36 atoms.", "The crystal comes out as a metal with its U, which suits insulators: a U favours moments, and an order of charges or orbitals that would open a gap can be missed."]}, "run_times": {"this_property": ["HSE06 single point with band energies, 2 runs (36 atoms, 36 k-points, bands at 5 k-points, spin-polarised): 2.9 to 4.4 min each on 32 vCPUs (Intel Xeon).", "PBEsol+U single point, 2 runs (36 atoms, 9 k-points, spin-polarised): 48 to 57 s each on 4 vCPUs (Intel Xeon).", "PBEsol+U search for the lowest filling of the orbitals (36 atoms, 9 k-points, spin-polarised, light settings): 4.5 min on 4 vCPUs (Intel Xeon).", "Together these used 4.3 vCPU-hours."]}}